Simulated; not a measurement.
{"formula": "La6MgZn2", "space_group": "Immm", "property": "electric field gradients and quadrupole couplings", "method": {"name": "r²SCAN", "program": "dft", "known_error": "In our tests on 74 crystals, 83 quadrupole couplings of various elements lay typically 10% from the measured ones, and within 25% four times in five, though small ones can be far off."}, "notes": ["The gradients are for atoms at rest. Vzz is the tensor's principal value of largest size. A coupling is the size of eQVzz/h, for the isotope's tabulated quadrupole moment Q (Stone, IAEA, INDC(NDS)-0833, 2021). A site's number counts its element's sites in the structure's order."], "caution": "Some of these results are doubtful; see the notes after them.", "structure": {"cell": {"a": 10.113, "b": 10.483, "c": 10.812}, "sites": [["La", "8l", 0, 0.2794, 0.3161], ["La", "8m", 0.2132, 0, 0.2439], ["La", "8n", 0.1862, 0.2715, 0], ["Mg", "2a", 0, 0, 0], ["Mg", "2c", 0.5, 0.5, 0], ["Zn", "4e", 0.37, 0, 0], ["Zn", "4j", 0.5, 0, 0.3827]], "relaxed_in": "r²SCAN", "starting_structure": "a calculated one from the Alexandria database"}, "values": {"sites": {"La1": {"Vzz_1e21_V_per_m2": 8.63, "asymmetry": 0.32, "Vzz_axis": "along a", "isotope": "139La", "quadrupole_coupling_size_MHz": 43.0, "highest_NQR_line_MHz": 9.12}, "La2": {"Vzz_1e21_V_per_m2": 9.24, "asymmetry": 0.09, "Vzz_axis": "along b", "isotope": "139La", "quadrupole_coupling_size_MHz": 46.0, "highest_NQR_line_MHz": 9.85}, "La3": {"Vzz_1e21_V_per_m2": -12.1, "asymmetry": 0.08, "Vzz_axis": "towards a neighbouring Zn", "isotope": "139La", "quadrupole_coupling_size_MHz": 60.2, "highest_NQR_line_MHz": 12.9}, "Mg1": {"Vzz_1e21_V_per_m2": 0.27, "asymmetry": 0.71, "isotope": "25Mg", "quadrupole_coupling_size_MHz": 1.32, "highest_NQR_line_MHz": 0.366}, "Mg2": {"Vzz_1e21_V_per_m2": -0.14, "asymmetry": 0.16, "isotope": "25Mg", "quadrupole_coupling_size_MHz": 0.654, "highest_NQR_line_MHz": 0.195}, "Zn1": {"Vzz_1e21_V_per_m2": -3.2, "asymmetry": 0.45, "isotope": "67Zn", "quadrupole_coupling_size_MHz": 9.44, "highest_NQR_line_MHz": 2.73}, "Zn2": {"Vzz_1e21_V_per_m2": 1.98, "asymmetry": 0.07, "isotope": "67Zn", "quadrupole_coupling_size_MHz": 5.85, "highest_NQR_line_MHz": 1.75}}}, "ground_state": {"method": "r²SCAN", "program": "dft", "energy_above_hull_meV_per_atom": 62, "magnetic_order": "none"}, "notes_on_the_results": {"notes": ["At Mg1, Mg2, Zn1 and Zn2, a coarser mesh of k-points may change the gradient by up to a quarter, or by 0.04 × 10²¹ V/m² where it is small."]}, "run_times": {"this_property": ["r²SCAN single point with electric field gradients, 2 runs (18 atoms): 25 s (192 k-points) and 45 s (7×7×7 k-mesh) on 16 vCPUs (Intel Xeon)."]}}